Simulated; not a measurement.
{"formula": "Sc2NiOs3", "space_group": "R-3m", "property": "relaxed structure and formation energy", "method": {"name": "r²SCAN", "program": "our DFT code", "known_error": "On alloys and other crystals with few anions or none in our tests, it missed measured formation enthalpies by 0.05 eV per atom and volumes by 1.5% on average. Its competing phases and elements may have used any of our builds. Put on one zero, their energies agreed within 0.13 meV per atom in nine of ten, but about one magnetic run in fifty ended in another state."}, "notes": ["A learned potential took the relaxation's first steps, and DFT finished it. No distortion of lower symmetry was looked for, except any that an order of spins or orbitals brings, so the crystal may be unstable against one.", "The values with spin–orbit coupling rest on a further run, with no atom moved. All the others leave it out. In our tests on six compounds, our DFT code and VASP differed by 0.01 eV per atom on average in the coupling's effect on the formation energy.", "The hull is built from a list of measured and predicted phases of these elements, in the same method. Most of those were relaxed by a learned potential and then loosely by DFT, which in a few left the potential's cell as it was.", "In our tests the cohesive energies of 22 transition metals missed by 0.4 eV per atom on average, and a compound carries its elements' errors in proportion.", "The states at the Fermi level are averaged over about 0.1 eV.", "The formation energy is relative to hcp Sc (ferromagnetic in r²SCAN, unlike the real metal; the moments lower that metal by about 40 meV per Sc atom), ferromagnetic fcc Ni and hcp Os.", "Our list of phases has no other structure of this formula, so none was compared."], "values": {"formation_energy_eV_per_atom": -0.444, "energy_above_hull_meV_per_atom": 0, "cohesive_energy_eV_per_atom": 6.62, "band_gap_eV": 0.0, "states_at_fermi_level_per_eV_per_atom": 0.49, "unenhanced_sommerfeld_coefficient_mJ_per_K2_per_mol_of_atoms": 1.17, "density_g_per_cm3": 12.62, "volume_Å3_per_atom": 15.78, "magnetic_order": "none", "formation_energy_with_spin_orbit_eV_per_atom": -0.457, "band_gap_with_spin_orbit_eV": 0.0, "states_at_fermi_level_with_spin_orbit_per_eV_per_atom": 0.5, "dimensions_of_bonding": 3, "is_polar": false, "nearest_neighbours_Å": {"Ni–Os": 2.56, "Os–Os": 2.56, "Sc–Os": 2.99}, "neighbours": {"Sc": "9 Os (6 at 2.99 and 3 at 3.02 Å), 3 Ni at 3.00 Å and 4 Sc (1 at 3.08 and 3 at 3.15 Å)", "Ni": "6 Os at 2.56 Å and 6 Sc at 3.00 Å [icosahedron]", "Os": "4 Os at 2.56 Å, 2 Ni at 2.56 Å and 6 Sc (4 at 2.99 and 2 at 3.02 Å) [icosahedron]"}, "lowest_mixture_of_other_formulas": [{"formula": "ScOs2", "space_group": "P6_3/mmc", "share_of_atoms": 0.5, "formation_energy_eV_per_atom": -0.421, "structure_is_from": "the Materials Project"}, {"formula": "ScNiOs", "space_group": "Imma", "share_of_atoms": 0.5, "formation_energy_eV_per_atom": -0.455, "structure_is_from": "Alexandria"}], "energy_above_that_mixture_meV_per_atom": -6}, "structure": {"cell": {"a": 5.115, "c": 12.531}, "sites": [["Sc", "6c", 0, 0, 0.377], ["Ni", "3a", 0, 0, 0], ["Os", "9d", 0.5, 0, 0.5]], "relaxed_in": "r²SCAN", "before_relaxation": {"source": "a calculated one from the Alexandria database", "space_group": "R-3m", "cell": {"a": 5.153, "c": 12.606}, "sites": [["Sc", "6c", 0, 0, 0.3769], ["Ni", "3a", 0, 0, 0], ["Os", "9d", 0.5, 0, 0.5]]}}, "notes_on_the_results": {"notes": ["The relaxed crystal is itself among the listed phases, one from Alexandria.", "No lower state came from starting with parallel spins."]}, "run_times": {"relaxation_and_ground_state": ["The learned potential PET-OMat, first guess at the structure, which DFT may not use (6 atoms): 9 s on 4 vCPUs (AMD EPYC).", "Our DFT code, r²SCAN single point, 5 runs (6 atoms): from 7 s (7×7×7 k-mesh, light settings) to 15 s (1,024 k-points) on 4 vCPUs (Intel Xeon), summing to 53 s.", "Our DFT code, r²SCAN relaxation (6 atoms, 432 k-points, 5 steps): 16 s on 4 vCPUs (Intel Xeon).", "Our DFT code, r²SCAN single point with band energies (6 atoms, 8×8×8 k-mesh, bands at 247 k-points): 27 s on 4 vCPUs (Intel Xeon).", "Our DFT code, r²SCAN single point with density of states (6 atoms, 6×6×6 k-mesh, 12×12×12 k-mesh for the density of states): 16 s on 4 vCPUs (Intel Xeon).", "Our DFT code, r²SCAN+SOC single point with density of states (6 atoms, 6×6×6 k-mesh, 12×12×12 k-mesh for the density of states): 28 s on 16 vCPUs (Intel Xeon).", "Together these used 16 vCPU-minutes."]}}